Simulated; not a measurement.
{"formula": "HfSi2", "space_group": "Cmcm", "property": "phonon-limited electrical resistivity", "method": {"name": "Harmonic phonons and their coupling to the electrons by linear response in r²SCAN, without spin–orbit coupling, and then the Boltzmann equation, whose result our own script scales to the converged plasma energy", "program": "dft", "known_error": "In our tests it gave 0.35 to 1.6 times the measured resistivities of 37 compounds, and typically 0.85 times."}, "notes": ["The mesh of phonons stands for a supercell 12 Å wide. The electrons' smearing of 0.4 eV, with which the phonons were calculated, can hide a weak charge-density wave. For the sums over the Fermi surface, the phonons and their coupling were interpolated onto a much denser mesh.", "The resistivity that is given without an axis is the inverse of the conductivity's mean over directions, the mean free path is a mean too, and the plasma energy a root mean square.", "In our tests on 20 superconductors, λ in r²SCAN was typically 1.5 times the value inferred from experiment."], "caution": "Some of these results are doubtful; see the notes after them.", "structure": {"cell": {"a": 3.655, "b": 14.587, "c": 3.642}, "sites": [["Hf", "4c", 0, 0.1058, 0.25], ["Si", "4c", 0, 0.4468, 0.25], ["Si", "4c", 0, 0.7498, 0.25]], "relaxed_in": "r²SCAN", "starting_structure": "a measured one from the Crystallography Open Database"}, "values": {"resistivity_300K_microohm_cm": 17, "resistivity_by_axis_300K_microohm_cm": {"a": 14, "b": 37, "c": 12}, "resistivity_rise_300K_percent_per_K": 0.4, "resistivity_77K_microohm_cm": 1.8, "resistivity_of_8nm_wire_along_best_of_three_axes_300K_microohm_cm": 30, "current_weighted_mean_free_path_300K_nm": 14, "drude_lifetime_300K_fs": 19, "electronic_thermal_conductivity_by_wiedemann_franz_300K_W_per_m_K": 44, "plasma_energy_eV": 4.0, "plasma_energy_by_axis_eV": {"a": 4.3, "b": 2.7, "c": 4.7}, "root_mean_square_fermi_speed_1e6_m_per_s": 0.67, "states_of_both_spins_at_fermi_level_per_eV_per_atom": 0.21, "electron_phonon_coupling_lambda": 0.25, "transport_electron_phonon_coupling": 0.25, "phonon_energy_below_which_half_of_the_transport_coupling_lies_meV": 26, "phonon_energy_below_which_half_of_the_resistivity_at_77K_lies_meV": 16}, "measured": ["Measured: plasma energy 1.5 eV (Drude parameters from optical data collated by Nava et al.).", "Measured: resistivity 62 μΩ cm (bulk material, depends strongly on preparation).", "Measured: resistivity 60 μΩ cm (orthorhombic, 298 K).", "Measured: resistivity 45 μΩ cm.", "Measured: resistivity 45 μΩ cm (single crystal, high-purity bulk).", "Measured: resistivity 50 μΩ cm (295 K)."], "ground_state": {"method": "r²SCAN", "program": "dft", "energy_above_hull_meV_per_atom": 10, "magnetic_order": "none"}, "notes_on_the_results": {"notes": ["In μΩ cm, the resistivity is 1207 times the transport coupling, λ_tr, over the square of the plasma energy in eV, times 0.90 for how fully 300 K excites the phonons, and times 0.98 for the rest: the current favours the states that scatter least, and the bands change within kT of the Fermi level. The rise with temperature and the value at 77 K are by Ziman's formula, which at 77 K lay 10 to 80% above the full Boltzmann equation in our tests.", "The wire is a square one along c, the best of three directions at right angles, whose walls scatter every electron diffusely. Wires in other directions may differ: in our two tests on cubic metals, they gave up to 7% more in NiAl, and about twice as much in ReO₃.", "The mean free path isn't scaled to the converged plasma energy, and its convergence with the mesh for the Fermi surface wasn't checked. With an eighth of the points on the mesh for the Fermi surface, the resistivity comes out 4% lower, and changes by up to 4% along single directions, and the wire's differs by 1%. The full mesh's density of states is within 3% of the converged one. The phonons' own mesh wasn't refined. At q = (0, 1, 0), q = (0, 1, 0.5), q = (0.5, 0.5, 0) and q = (0.5, 0.5, 0.5) in the reciprocal axes of the cell that is given, where a distortion would double the primitive cell, the phonons are merely interpolated, so an instability there could be missed."]}, "run_times": {"this_property": ["r²SCAN single point, 2 runs (6 atoms): 4 s (100 k-points) and 11 s (896 k-points) on 4 vCPUs.", "r²SCAN relaxation (6 atoms, 384 k-points, 5 steps): 11 s on 4 vCPUs (AMD EPYC).", "r²SCAN DFPT electron–phonon coupling with its ground state, Boltzmann resistivity and Eliashberg equations (6 atoms, 540 k-points, 20-point q-mesh, 10,240-point fine k- and q-mesh): 67 min on 60 vCPUs (Intel Xeon).", "Together these used 67 vCPU-hours."]}}